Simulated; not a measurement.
{"material": "amorphous B₃₅Si₃₃Al₃₂ oxynitride with 38% N", "nominal_atomic_percent": {"Al": 13.34, "B": 14.59, "N": 22.16, "O": 36.16, "Si": 13.75}, "how_its_cells_were_made": "The learned potential PET-MAD-S 1.6 cooled 6 melts of about 102 atoms (starting temperature 3600 to 4400 K) at 100 to 120 K/ps, with its pressure corrected to DFT's, to 45% of their starting temperature, and then to 300 K in a few ps. VASP, in r²SCAN+rVV10 without spin, then relaxed each glass's atoms and volume at 0 K. Springs kept the hot anions from pairing. So fast a quench leaves more disorder than a real glass has, and the composition may really crystallise or unmix.", "caution": "Some of these results are doubtful; see the notes after them.", "cell": "Number 5 of 6. One cell's values scatter about the glass's.", "atoms_in_the_cell": {"Al": 13, "B": 15, "N": 22, "O": 37, "Si": 14}, "structure": {"method": "A learned potential's quench, last relaxed in r²SCAN+rVV10 by our DFT code.", "cubic_cell_side_angstrom": 10.558, "positions_angstrom": {"Al": [[8.02, 8.39, 1.75], [5.43, 4.6, 5.32], [6.13, 0.15, 6.01], [8.62, 3.5, 1.99], [4.99, 0.1, 9.3], [2.87, 4.47, 4.64], [3.18, 7.5, 3.09], [4.06, 1.63, 3.79], [2.68, 0.99, 0.03], [6.84, 0.7, 2.85], [5.62, 4.7, 10.11], [0.68, 5.5, 9.23], [5.57, 3.58, 2.71]], "B": [[8.36, 5.93, 0.28], [5.12, 2.12, 1.07], [2.88, 9.32, 9.05], [1.62, 0.34, 2.72], [10.29, 9.31, 3.28], [9.4, 9.57, 7.72], [9.96, 7.27, 4.7], [7.19, 2.6, 4.62], [2.43, 7.03, 8.22], [5.71, 8.66, 2.62], [8.82, 7.52, 9.53], [0.98, 5.59, 3.87], [9.04, 6.11, 2.78], [0.93, 10.19, 6.31], [0.29, 3.37, 3.66]], "N": [[2.0, 4.17, 8.44], [4.28, 3.44, 4.06], [5.95, 0.57, 7.78], [3.09, 0.04, 9.08], [2.78, 8.01, 9.26], [2.3, 6.1, 3.86], [8.81, 0.31, 7.6], [5.49, 3.47, 0.89], [1.05, 4.14, 4.41], [6.68, 9.5, 2.36], [9.71, 9.11, 2.0], [8.75, 5.34, 1.62], [1.06, 6.74, 7.94], [6.01, 6.47, 5.5], [7.8, 2.66, 8.36], [5.31, 1.58, 2.43], [5.11, 7.54, 3.0], [10.17, 6.23, 3.64], [0.11, 9.31, 7.05], [6.87, 3.49, 5.69], [9.1, 8.25, 8.37], [7.73, 7.52, 0.03]], "O": [[7.41, 3.07, 3.31], [10.28, 3.97, 9.48], [1.64, 2.32, 10.43], [7.56, 4.94, 10.06], [7.38, 0.63, 10.02], [4.52, 0.33, 5.09], [8.28, 1.07, 1.97], [3.78, 4.46, 6.23], [0.7, 10.27, 3.49], [4.37, 8.57, 6.42], [10.07, 2.88, 2.8], [5.48, 9.14, 10.02], [8.65, 2.83, 0.29], [7.87, 7.07, 3.12], [3.48, 6.3, 7.84], [4.47, 1.28, 0.13], [9.9, 0.39, 10.53], [9.28, 2.7, 6.15], [1.53, 6.05, 0.1], [0.65, 8.6, 10.46], [9.96, 8.6, 4.4], [5.32, 6.41, 10.35], [2.26, 10.01, 6.24], [7.02, 1.19, 4.68], [9.5, 6.35, 9.88], [0.38, 1.86, 8.16], [9.83, 6.89, 5.98], [2.68, 8.0, 1.51], [6.06, 5.12, 3.42], [1.56, 0.06, 1.3], [3.08, 8.97, 4.02], [8.61, 4.8, 7.74], [6.75, 9.08, 5.83], [6.22, 7.54, 8.07], [2.49, 1.24, 3.14], [4.84, 4.19, 8.63], [0.38, 0.8, 5.85]], "Si": [[1.08, 2.97, 9.08], [8.56, 1.19, 0.42], [10.4, 7.65, 7.32], [8.06, 3.54, 6.88], [0.12, 9.79, 0.79], [6.06, 7.68, 9.71], [1.94, 7.58, 0.18], [9.96, 1.46, 6.94], [5.89, 7.86, 6.5], [3.5, 4.67, 7.87], [6.32, 6.63, 3.84], [7.43, 1.0, 8.4], [8.59, 3.88, 9.24], [3.54, 9.54, 5.41]]}}, "density": {"method": "The volume that VASP's r²SCAN+rVV10 gave after the learned potential's quench.", "known_error": "It was 4% from the measured density (root mean square) in 45 oxide glasses and dense films.", "g_per_cm3": 2.55}, "thermal_conductivity": {"method": "Calculated by the harmonic theory of Allen and Feldman, in r²SCAN+rVV10 without spin, by our plane-wave PAW DFT code. That relaxed the cell's atoms again at its volume, to 0.003 eV/Å, and found its force constants by perturbation theory, at 500 eV and Γ. They were interpolated to 4×4×4 wavevectors, with the long-ranged forces of the Born charges. A mode's diffusivity sums its couplings to the others by the heat flux, and we gave that sum's delta function a Gaussian's standard deviation of 1.7 meV, which is four spacings of the lower half of the modes. The modes have Bose–Einstein statistics, and the structure is frozen at every temperature. Anharmonicity, the long free paths of sound waves, any electrons' heat and a film's interfaces are left out.", "known_error": "It usually reads low, and it failed its check on films. For about 55 bulk oxide glasses at room temperature, it gave a median 0.8 of the measured value, and 0.65 to 1.1 for eight in ten. About a quarter of those were measured as diffusivities, which we multiplied by our own heat capacities. For 19 oxide and nitride films the median was 0.8 too, but that range was 0.5 to 1.6, and it predicted the changes between one laboratory's films no better than assuming none. In–Zn and In–Ga–Zn oxides read 0.45 to 0.75, and no oxide of Hf or Zr could be checked. Other temperatures are nearly unchecked, and the cold values can be much lower still, as Si₃N₄'s was at 100 K.", "at_300_k_w_per_m_k": 1.01, "along_x_y_and_z_at_300_k_w_per_m_k": [0.942, 1.1, 0.987], "by_temperature_w_per_m_k": {"100 K": 0.436, "150 K": 0.649, "200 K": 0.806, "250 K": 0.922, "300 K": 1.01, "400 K": 1.13, "500 K": 1.2, "600 K": 1.24}}, "dielectric_response": {"method": "Perturbation theory in r²SCAN+rVV10 by our DFT code, on a shifted 2×2×2 mesh, with the ions' part from the harmonic modes at Γ. One soft mode can dominate that part in a cell.", "known_error": "These weren't themselves checked against measurements. In 356 oxide cells both constants were a median 2% above those of a method in VASP, whose static constant erred by about 25% against measured oxides. That one was 1.6 to 1.8 times too high for five of nine films with much La or Zr, and only 0.4 to 0.6 of the four highest measured constants, those of Nb₂O₅, SrTa₂O₆, LaLuO₃ and a bismuth borate.", "electronic_dielectric_constant": 2.91, "static_dielectric_constant": 6.0, "mean_born_charges_e": {"Al": 2.75, "B": 2.05, "N": -2.04, "O": -1.79, "Si": 3.2}}, "notes_on_the_results": {"caution": ["In this cell, as last relaxed in r²SCAN+rVV10 by our DFT code, boron has only two neighbours within 2 Å at 3 of 15 sites. The learned potential's fast quench often leaves such atoms, which a real glass needn't have. In r²SCAN+rVV10, cells with them typically have a harmonic mode at 1,800 to 2,100 cm⁻¹, which cells without them lack."]}, "run_times": ["r²SCAN+rVV10 relaxation, perturbation theory with a field and Allen–Feldman sums in our DFT code (101 atoms): 363 s on 16 vCPUs (AMD EPYC)."]}